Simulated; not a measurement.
{"formula": "ScNiC2", "space_group": "P4/nmm", "property": "orbital make-up of the electronic states", "method": {"name": "r²SCAN, with Löwdin's projections of the states", "program": "our DFT code", "known_error": "In our tests on 61 crystals, our DFT code and VASP agreed within 0.05 eV on a centre and 1 point on a share nine times in ten, but another choice of orbitals often changes a share by 10 to 60% of itself, and typically moves a centre by 0.1 eV, or by 0.3 for an early metal's d and 0.7 for a metal's p."}, "notes": ["Our DFT code projects the states on free atoms' orbitals, made orthogonal by Löwdin's method, and our own script averages over energy, so counts and shares are approximate.", "A shell's centre is the mean energy of the middle 80% of its filled states, over all its element's atoms, and its marks are the means around their 10% and 90% points. Its count includes its share of the bonds, so a formally empty shell has one too.", "Energies are from the Fermi level, and states are counted down to −12 eV, or −17 for Sc 3d and C 2p. A shell may have gaps between its marks, so its centre is a mean and needn't be a level. Weight in a distant band can pull a mark far out, and the centre too.", "Densities of states are of both spins, and are converged to about 5%, except beside narrow peaks and in dips. Those at the Fermi level are averaged over about 0.1 eV, so beside a steep edge they take in its tail.", "The rest of the states lies in shells that aren't named, such as most elements' outer s, or in no orbital, as between the atoms. Most metals' empty p shells aren't projected on, so their neighbours' counts and shares take in part of that weight.", "The d shell of Sc is wide enough to take in part of the neighbours' states, so its weight in the filled states and at the Fermi level can be too high.", "The remaining notes are on the crystal's structure and ground state.", "A real form can lie above another if it is made at high pressure or temperature. DFT can also misrank two forms, as r²SCAN puts rutile above anatase, and hcp Co above bcc."], "caution": "The crystal's structure or ground state is in some doubt; see the notes after the results.", "values": {"filled_shells": {"Sc 3d": {"electrons_per_atom": 1.8, "centre_eV": -3.44, "lower_mark_eV": -9.2, "upper_mark_eV": -0.6}, "Ni 3d": {"electrons_per_atom": 8.8, "centre_eV": -2.52, "lower_mark_eV": -5.1, "upper_mark_eV": -1.1}, "C 2p": {"electrons_per_atom": 3.3, "centre_eV": -5.39, "lower_mark_eV": -10.3, "upper_mark_eV": -1.7}}, "states_at_the_fermi_level_per_eV_per_atom": 0.42, "mean_states_per_eV_per_atom_in_ranges_from_the_fermi_level": {"−1.5 to 0 eV": 0.42, "−0.3 to 0 eV": 0.39, "0 to 0.3 eV": 0.36, "0 to 1.5 eV": 0.3}, "shares_at_the_fermi_level_percent": {"Ni 3d": 48, "Sc 3d": 25, "C 2p": 20, "the rest": 6}, "states_at_the_fermi_level_per_eV_per_atom_of_its_element": {"Sc 3d": 0.42, "Ni 3d": 0.81, "C 2p": 0.17}}, "structure": {"origin_choice": 2, "cell": {"a": 3.347, "c": 7.257}, "sites": [["Sc", "2c", 0.25, 0.25, 0.343], ["Ni", "2a", 0.75, 0.25, 0], ["C", "2c", 0.25, 0.25, 0.6467], ["C", "2c", 0.25, 0.25, 0.8355]], "relaxed_in": "r²SCAN", "starting_structure": "a calculated one from the Materials Project"}, "ground_state": {"method": "r²SCAN", "program": "our DFT code", "energy_above_hull_meV_per_atom": 19, "magnetic_order": "none"}, "notes_on_the_results": {"notes": ["Within 1.5 eV of the Fermi level the density of states, per eV and atom and averaged over about 0.1 eV, is highest (1.11) at the lower end of that range. Within 1.5 eV of the Fermi level it is lowest (0.19) at −0.65 eV.", "The remaining notes are on the crystal's structure and ground state.", "The crystal lies 19 meV per atom above another structure of this formula, one built by analogy with a form of LuNiC₂, in space group Amm2."]}, "run_times": {"this_property": ["Our DFT code, r²SCAN single point with density of states (8 atoms, 605 k-points, 3,600-point k-mesh for the density of states): 25 s on 4 vCPUs (Intel Xeon)."]}}